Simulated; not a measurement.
{"formula": "Ba3CaS4", "space_group": "Cmmm", "property": "effective masses", "method": {"name": "r²SCAN+rVV10 without spin–orbit coupling or phonons, as the bare bands' conductivity masses, averaged over each edge's carriers at 300 K", "program": "The DFT code and BoltzTraP2 26.3.1", "known_error": "In our tests against HSE06 with spin–orbit coupling, r²SCAN's mean masses were 8% off for the electrons of 12 semiconductors and 13% off for the holes of nine, which were mostly too light."}, "notes": ["A carrier's mass is the harmonic mean over directions.", "The distance to the next band is the least at one k-point, among the states within 0.1 eV of the edge.", "Coordinates of k are in the reciprocal axes of the conventional cell.", "The remaining notes are on the crystal's structure and ground state.", "The gap in r²SCAN+rVV10 is typically 20 to 30% too narrow, by our tests."], "values": {"electron_mass_mₑ": 0.48, "electron_masses_by_direction_mₑ": {"along b": 0.39, "along c": 0.54, "along a": 0.55}, "electron_density_of_states_mass_mₑ": 0.57, "effective_density_of_conduction_states_at_300_K_per_cm3": 1.1e+19, "conduction_bottom_at": "zone-boundary point k = (0, 1, 0.5)", "distance_to_the_next_conduction_band_eV": 0.08, "hole_mass_mₑ": 0.85, "hole_masses_by_direction_mₑ": {"along b": 0.76, "along a": 0.89, "along c": 0.92}, "hole_density_of_states_mass_mₑ": 2.7, "effective_density_of_valence_states_at_300_K_per_cm3": 1.1e+20, "valence_top_at": "Γ", "distance_to_the_next_valence_band_eV": 0.0}, "structure": {"cell": {"a": 8.818, "b": 12.45, "c": 4.403}, "sites": [["Ba", "2a", 0, 0, 0], ["Ba", "4f", 0.25, 0.25, 0.5], ["Ca", "2b", 0.5, 0, 0], ["S", "4h", 0.2669, 0, 0.5], ["S", "4i", 0, 0.2598, 0]], "relaxed_in": "r²SCAN+rVV10", "starting_structure": "a calculated one from the Alexandria database"}, "ground_state": {"method": "r²SCAN+rVV10", "program": "dft", "energy_above_hull_meV_per_atom": 56, "magnetic_order": "none"}, "notes_on_the_results": {"notes": ["Two bands meet at the valence top."]}, "run_times": {"this_property": ["r²SCAN+rVV10 single point with band energies (8 atoms, 45 k-points, bands at 48 k-points): 14 s on 4 vCPUs (AMD EPYC).", "r²SCAN+rVV10 single point with band energies, 5 runs (8 atoms, 45 k-points): from 5 s (bands at 247 k-points) to 12 s (bands at 320 k-points) on 16 vCPUs (AMD EPYC), summing to 50 s.", "BoltzTraP2, band interpolation and Boltzmann transport (8 atoms, 7 bands, 790 irreducible k-points): 30 s on 4 vCPUs (AMD EPYC).", "Together these used 16 vCPU-minutes."]}}